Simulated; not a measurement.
{"formula": "Ba4(CN2)N2", "space_group": "Pnma", "property": "band gap", "method": {"name": "HSE06, without phonons or spin–orbit coupling, but for the values that name the coupling", "program": "dft", "known_error": "In our tests on 150 semiconductors to which it gave 1 to 4 eV, HSE06 missed the measured gap by 0.3 eV on average, and was up to about 1 eV too narrow in ionic ones."}, "notes": ["Coordinates of k are in the reciprocal axes of the conventional cell."], "caution": "The crystal's structure or ground state is in some doubt; see the notes after the results.", "structure": {"cell": {"a": 13.131, "b": 3.999, "c": 15.083}, "sites": [["Ba", "4c", 0.0672, 0.25, 0.197], ["Ba", "4c", 0.1901, 0.25, 0.7568], ["Ba", "4c", 0.3631, 0.25, 0.4679], ["Ba", "4c", 0.4017, 0.25, 0.9187], ["C", "4c", 0.3424, 0.25, 0.1069], ["N", "4c", 0.0408, 0.25, 0.8661], ["N", "4c", 0.2042, 0.25, 0.3497], ["N", "4c", 0.2517, 0.25, 0.0857], ["N", "4c", 0.4333, 0.25, 0.1282]], "relaxed_in": "r²SCAN", "starting_structure": "a calculated one from the Materials Project"}, "values": {"band_gap_eV": 2.02, "gap_type": "indirect", "valence_top_at": "zone-boundary point k = (0, 0.5, 0.5)", "conduction_bottom_at": "Γ", "least_direct_gap_eV": 2.12, "least_direct_gap_at": "Γ", "band_gap_with_spin_orbit_eV": 2.01}, "ground_state": {"method": "r²SCAN", "program": "dft", "energy_above_hull_meV_per_atom": 0, "band_gap_eV": 1.39, "magnetic_order": "none"}, "notes_on_the_results": {"notes": ["The gap with spin–orbit coupling is HSE06's, less the 0.01 eV that the coupling takes from the gap in r²SCAN on this structure.", "The remaining notes are on the crystal's structure and ground state.", "The crystal's relaxation moved far from the starting structure."]}, "run_times": {"this_property": ["HSE06 single point with band energies (36 atoms, 10 k-points, bands at 7 k-points): 34 s on 32 vCPUs (AMD EPYC).", "r²SCAN+SOC single point with band energies (36 atoms, 12 k-points, with a search for the band edges over many further k-points): 68 s on 16 vCPUs (AMD EPYC).", "Together these used 36 vCPU-minutes.", "Of these, the runs added for a study of the band edges with spin–orbit coupling (methods run: r²SCAN+SOC) used 18 vCPU-minutes.", "A calculation may also rest on runs that weren't added for it."]}}